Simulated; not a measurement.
{"formula": "WMo3Se2S6", "space_group": "P-6m2", "property": "point defect", "of": {"defect": "Se vacancy"}, "method": {"name": "HSE06 supercell at one k-point, with the atoms held where r²SCAN+rVV10 left them after a search in PBEsol, and corrected for its size", "program": "VASP 6.6.1, with our DFT code for the band gap and the permittivities, and pydefect 0.10.1 for the correction", "known_error": "Seven anion vacancies' levels were 0.5 eV from measured ones on average."}, "caution": "Some of these results are doubtful; see the notes after them.", "structure": {"cell": {"a": 3.203, "c": 25.239}, "sites": [["W", "1a", 0, 0, 0], ["Mo", "1b", 0, 0, 0.5], ["Mo", "2h", "1/3", "2/3", 0.2459], ["Se", "2h", "1/3", "2/3", 0.4329], ["S", "2g", 0, 0, 0.1846], ["S", "2g", 0, 0, 0.3072], ["S", "2h", "1/3", "2/3", 0.0615]], "relaxed_in": "r²SCAN+rVV10", "starting_structure": "a calculated one from the Alexandria database"}, "values": {"host_band_gap_eV": 1.17, "stable_charges": [0], "transition_levels": []}, "ground_state": {"method": "r²SCAN+rVV10", "program": "our DFT code", "energy_above_hull_meV_per_atom": 10, "magnetic_order": "none"}, "notes_on_the_results": {"notes": ["Charges from +2 to −2 were calculated, in a supercell of 108 atoms whose images lie 9.6 Å apart. There, at one mean-value k-point, away from Γ, VASP relaxed nine defect structures with PBEsol, and then, with r²SCAN+rVV10, the best at each charge that the defect held. A relaxation stops, often at its first step in the second functional, once it is predicted to gain under 4 meV more in the first or 8 meV in the second, and that gain is counted. One that runs out of steps may have up to 50 meV left. The size correction (after Kumagai and Oba) uses a static permittivity taken as 6.0 to 15.0 by axis. In our DFT code's perturbation theory with r²SCAN a polar vibration is too near zero in frequency to fix the permittivity, and that vibration is taken as real and very soft.", "VASP then ran HSE06 on two of the defect's structures and on the perfect cell, with the atoms held. Those are the states that were stable in r²SCAN or might become so, and the hybrid hasn't tested any other charge. The valence-band top is the perfect cell's highest level, moved by r²SCAN's step from its k-point to the true top, and the gap of 1.2 eV is HSE06's by our DFT code. These values leave out spin–orbit coupling, which hardly changes the ground state's gap.", "The defect is neutral at every Fermi level, with no level found in the gap. No positive state was found to be stable in the gap. No negative state was found to be stable in the gap (though the crossing (0/−1) lies only 0.20 eV inside the conduction band).", "Counting from the valence-band top, the study from r²SCAN+rVV10's energies, in the same gap, has no level in the gap.", "At a charge of 0, its 3 nearest Mo (at first 2.51 Å away) move about 0.05 Å inwards.", "The remaining notes are on the crystal's structure and ground state.", "The crystal's relaxation began in space group P3m1 with 12 atoms in the primitive cell, and ended within 0.03 Å of the higher symmetry of space group P-6m2.", "At its size, the gap in r²SCAN+rVV10 is typically 20 to 40% too narrow, by our tests, and can be under half the real one."]}, "run_times": {"this_property": ["Our DFT code, r²SCAN single point, 2 runs (12 atoms): 10 s (49 k-points) and 20 s (288 k-points) on 4 vCPUs (AMD EPYC).", "Our DFT code, r²SCAN single point with band energies (12 atoms, 200 k-points, bands at 91 k-points): 13 s on 16 vCPUs (AMD EPYC).", "Our DFT code, r²SCAN single point with band energies (12 atoms, 200 k-points, bands at 13 k-points): 20 s on 4 vCPUs (AMD EPYC).", "Our DFT code, HSE06 single point with band energies (12 atoms, 162 k-points, bands at 2 k-points): 3.8 min on 16 vCPUs (AMD EPYC).", "Our DFT code, HSE06 single point (12 atoms, 162 k-points): 1.7 min on 16 vCPUs (AMD EPYC).", "Our DFT code, r²SCAN single point with band energies (12 atoms, 162 k-points, bands at 4 k-points): 11 s on 4 vCPUs (AMD EPYC).", "Our DFT code, r²SCAN DFPT Γ-point phonons, permittivity and Born charges with their ground state (12 atoms, 200 k-points, further k-points of its own for the field's response): 63 s on 16 vCPUs (AMD EPYC).", "pydefect, finite-size charge corrections, 10 runs: 2 to 3 s each on 4 vCPUs, summing to 24 s.", "Its runs, timed or not, include those on the perfect crystal, and the semilocal search for the defect's structures."]}}